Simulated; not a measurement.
{"material": "amorphous Si₇₈Mg₂₂ oxide", "family": "silicate glasses and oxynitrides", "design": {"base": "Si", "second": "Mg", "second_percent": 22, "third": null, "third_percent": 0, "fourth": null, "fourth_percent": 0, "nitrogen": 0}, "nominal_atomic_percent": {"Mg": 7.91, "O": 64.03, "Si": 28.06}, "method": "One cell of this glass, which learned potentials quenched from the melt and DFT then relaxed. One cell's values scatter about the glass's. Springs kept the hot anions from pairing. So fast a quench leaves more disorder than a real glass has, and the composition may really crystallise or unmix. VASP then calculated the cells in r²SCAN+rVV10 at one k-point, without spin. A cell counts as relaxed if no force is over 0.15 eV/Å. A learned potential proposes how the ions follow a strain or a field, and directions in which it slides are pinned. That can leave one cell's modulus a fifth too high. The moduli are Voigt's averages, an upper bound. Neighbours are counted within 1.32 times the cation's usual distance to its three nearest anions, and their means are over the cations. The mean bond length averages each kind of bond's median. The formation energy is from the elements' crystals and molecules, whose runs had their own cutoff and k-meshes, with no correction. The electrons' responses are plain r²SCAN's. The spectrum is of independent electrons on a finer mesh, with the empty bands raised by HSE06's shift. Tauc's line is fitted where α is 30,000 to 200,000 per cm, and no gap is given where it ends well below the cells' lowest transitions. The index is at 633 nm, from ε∞ in a finite field, with that spectrum's dispersion.", "check_against_measurements": {"summary": "Against measurements on dense films and bulk glasses of oxides and oxynitrides, this method's mean error, and its root-mean-square error in a change, were: density 1% low and 5% (45 cases); Young's modulus 18% low and 21% (29 cases); index 1% high and 3% (34 cases); dielectric constant κ 3% low and 37% (76 cases); Tauc gap 13% low and 23% (31 cases, and 1 with no value). Over amorphous materials of all sorts, they were 1% high and 2% for 50 bond lengths, and 1% high and 13% for 53 coordination numbers. No formation energy or thermal conductivity was compared.", "properties": {"density": {"bar": "met", "least_change_taken_as_resolved": "12%"}, "Young's modulus": {"bar": "missed, with an error in a change of 21% (23% among films), against a bar of 11% and 64% for predicting no change", "least_change_taken_as_resolved": "26%"}, "refractive index": {"bar": "missed, with an error in a change of 4.1% among films, against a bar of 3.5% and 19% for predicting no change", "least_change_taken_as_resolved": "7%"}, "dielectric constant κ": {"bar": "missed, with an error in a change of 37% (45% among films), against a bar of 15% and 90% for predicting no change", "least_change_taken_as_resolved": "57%"}, "Tauc gap": {"bar": "missed, with an error in a change of 23%, against a bar of 9% and 39% for predicting no change", "least_change_taken_as_resolved": "26%"}, "mean bond length": {"bar": "missed, with an error in a change of 2.7% among films, against a bar of 2% and 22% for predicting no change", "least_change_taken_as_resolved": "4%"}, "mean coordination number": {"bar": "missed, with an error in a change of 13% (15% among films), against a bar of 10% and 69% for predicting no change", "least_change_taken_as_resolved": "17%"}}}, "atoms_in_the_cell": {"Mg": 8, "O": 64, "Si": 28}, "density_g_per_cm3": 2.365, "youngs_modulus_gpa": 63.253, "mean_coordination": 4.083, "mean_bond_length_angstrom": 1.714, "formation_energy_ev_per_atom": -2.937, "bulk_modulus_gpa": 44.294, "shear_modulus_gpa": 25.061, "failures": [], "structure_from_the_learned_potential": {"cubic_cell_side_angstrom": 11.221, "positions_angstrom": {"Mg": [[7.901, 0.738, 1.472], [4.934, 4.387, 8.587], [3.624, 9.401, 7.394], [6.304, 2.221, 10.738], [4.351, 1.591, 8.455], [0.802, 3.723, 10.618], [4.179, 9.669, 0.238], [9.979, 2.667, 8.834]], "O": [[3.776, 1.974, 1.914], [10.927, 9.538, 9.033], [4.573, 6.018, 9.952], [0.856, 4.947, 3.842], [3.657, 4.137, 0.38], [1.446, 3.24, 6.001], [6.943, 3.528, 5.755], [1.055, 0.291, 1.996], [5.143, 11.184, 2.992], [5.763, 5.653, 1.241], [10.549, 2.959, 4.327], [0.491, 0.496, 7.678], [2.835, 7.444, 8.653], [0.243, 9.491, 3.621], [0.504, 7.95, 10.969], [5.931, 2.747, 8.105], [4.448, 8.272, 6.157], [9.405, 7.495, 9.879], [8.58, 3.283, 7.842], [7.706, 6.917, 2.493], [6.317, 1.889, 1.472], [4.677, 8.908, 9.653], [1.88, 2.193, 0.222], [8.943, 6.412, 7.178], [4.632, 11.148, 7.508], [6.478, 0.951, 5.871], [0.362, 0.4, 10.498], [10.788, 4.892, 6.152], [5.998, 4.074, 10.366], [7.061, 0.225, 8.321], [10.359, 6.722, 2.61], [3.104, 7.645, 0.059], [8.365, 4.942, 0.911], [4.38, 1.822, 10.451], [1.029, 0.411, 4.858], [3.287, 3.171, 8.06], [10.126, 0.578, 3.295], [10.042, 3.343, 10.68], [1.99, 5.251, 7.556], [1.576, 5.712, 10.235], [2.749, 10.855, 0.07], [8.058, 1.926, 4.039], [1.533, 6.316, 1.67], [5.46, 2.407, 3.907], [6.047, 8.894, 4.031], [8.038, 9.651, 9.99], [0.674, 3.25, 8.669], [7.759, 0.948, 10.746], [9.268, 2.585, 1.915], [6.791, 7.154, 5.905], [11.01, 4.483, 1.421], [0.247, 7.073, 8.449], [8.985, 5.924, 4.597], [7.549, 10.35, 2.308], [1.929, 9.819, 6.7], [9.544, 0.544, 8.984], [5.361, 9.047, 1.49], [6.667, 9.659, 6.468], [10.553, 10.033, 5.983], [7.26, 7.26, 11.146], [6.609, 5.164, 7.688], [9.105, 8.529, 4.103], [10.903, 7.463, 5.546], [7.097, 7.583, 8.565]], "Si": [[9.906, 6.213, 5.912], [5.889, 8.503, 5.578], [7.123, 3.563, 7.37], [8.066, 11.203, 9.519], [0.338, 3.981, 5.069], [7.332, 6.6, 7.298], [1.819, 3.609, 7.569], [9.535, 2.062, 3.478], [6.703, 2.194, 4.901], [0.306, 5.628, 2.482], [3.952, 7.539, 9.85], [1.52, 0.512, 0.441], [10.855, 8.051, 9.587], [10.513, 8.894, 4.835], [6.176, 11.076, 7.008], [1.662, 6.928, 0.206], [7.884, 8.044, 9.893], [0.387, 11.113, 3.432], [1.648, 6.341, 8.632], [9.563, 3.853, 0.894], [5.018, 4.973, 11.214], [6.087, 9.818, 2.677], [0.788, 10.792, 6.295], [7.3, 6.193, 1.126], [8.975, 7.06, 3.44], [11.048, 11.13, 9.045], [5.199, 1.51, 2.572], [3.515, 2.482, 0.414]]}}, "structure_relaxed_by_dft": {"cubic_cell_side_angstrom": 11.207, "positions_angstrom": {"Mg": [[7.898, 0.752, 1.463], [4.912, 4.373, 8.57], [3.624, 9.376, 7.405], [6.304, 2.225, 10.711], [4.347, 1.578, 8.442], [0.795, 3.73, 10.608], [4.177, 9.669, 0.224], [9.974, 2.669, 8.827]], "O": [[3.76, 1.969, 1.911], [10.924, 9.522, 9.011], [4.571, 6.021, 9.936], [0.858, 4.944, 3.845], [3.649, 4.129, 0.357], [1.452, 3.228, 5.996], [6.931, 3.53, 5.751], [1.044, 0.293, 1.987], [5.142, 11.171, 2.988], [5.744, 5.636, 1.251], [10.525, 2.964, 4.336], [0.495, 0.514, 7.667], [2.831, 7.447, 8.637], [0.237, 9.471, 3.622], [0.499, 7.929, 10.951], [5.923, 2.739, 8.1], [4.443, 8.242, 6.164], [9.381, 7.487, 9.859], [8.573, 3.28, 7.834], [7.692, 6.908, 2.501], [6.304, 1.89, 1.461], [4.671, 8.92, 9.622], [1.873, 2.188, 0.214], [8.927, 6.403, 7.182], [4.623, 11.125, 7.488], [6.471, 0.951, 5.856], [0.341, 0.405, 10.485], [10.782, 4.88, 6.167], [5.994, 4.075, 10.343], [7.047, 0.221, 8.303], [10.348, 6.724, 2.607], [3.107, 7.652, 0.053], [8.348, 4.932, 0.922], [4.381, 1.809, 10.435], [1.048, 0.401, 4.853], [3.285, 3.153, 8.06], [10.119, 0.576, 3.309], [10.027, 3.337, 10.666], [2.012, 5.241, 7.545], [1.593, 5.705, 10.22], [2.732, 10.836, 0.053], [8.044, 1.927, 4.028], [1.544, 6.313, 1.674], [5.445, 2.412, 3.901], [6.019, 8.871, 4.008], [8.018, 9.642, 9.982], [0.674, 3.26, 8.666], [7.759, 0.956, 10.725], [9.262, 2.574, 1.911], [6.788, 7.142, 5.889], [10.997, 4.482, 1.421], [0.245, 7.048, 8.431], [8.989, 5.9, 4.597], [7.562, 10.358, 2.333], [1.928, 9.806, 6.73], [9.53, 0.537, 8.957], [5.389, 9.055, 1.452], [6.655, 9.642, 6.439], [10.541, 10.033, 5.986], [7.238, 7.24, 11.132], [6.591, 5.158, 7.681], [9.081, 8.511, 4.131], [10.891, 7.455, 5.56], [7.067, 7.579, 8.553]], "Si": [[9.9, 6.2, 5.921], [5.873, 8.479, 5.555], [7.113, 3.561, 7.367], [8.058, 11.188, 9.499], [0.344, 3.978, 5.07], [7.316, 6.592, 7.29], [1.82, 3.6, 7.562], [9.526, 2.059, 3.481], [6.694, 2.199, 4.89], [0.314, 5.63, 2.484], [3.953, 7.543, 9.829], [1.506, 0.514, 0.433], [10.837, 8.032, 9.566], [10.499, 8.882, 4.843], [6.166, 11.057, 6.987], [1.668, 6.922, 0.207], [7.86, 8.032, 9.882], [0.393, 11.092, 3.43], [1.653, 6.331, 8.616], [9.551, 3.849, 0.896], [5.011, 4.972, 11.195], [6.096, 9.808, 2.665], [0.797, 10.782, 6.294], [7.281, 6.182, 1.137], [8.964, 7.047, 3.446], [11.036, 11.112, 9.026], [5.188, 1.512, 2.567], [3.506, 2.475, 0.407]]}}, "run_times": ["melt and quench on the learned potential PET-MAD-S 1.6 (with VASP's single points, to correct its pressure), 6 runs (100 atoms): 4,690 to 6,564 s each on 4 vCPUs (AMD EPYC).", "r²SCAN+rVV10 relaxation in VASP, 6 runs (100 atoms): 219 to 513 s each on 16 vCPUs (AMD EPYC, Intel Xeon).", "r²SCAN response to a field in VASP, 4 runs (100 atoms): 860 to 1,780 s each on 16 vCPUs (AMD EPYC, Intel Xeon).", "r²SCAN response to a field in VASP (again, by damped steps, as the Born charges had missed their sum rule), 2 runs (100 atoms): 1,414 to 1,898 s each on 16 vCPUs (AMD EPYC).", "r²SCAN+rVV10 force constants in VASP, 4 runs (100 atoms): 515 to 1,082 s each on 16 vCPUs (AMD EPYC).", "r²SCAN+rVV10 elastic constants in VASP, 6 runs (100 atoms): 725 to 1,249 s each on 16 vCPUs (AMD EPYC, Intel Xeon).", "HSE06 levels in VASP, 4 runs (100 atoms): 118 to 178 s each on 16 vCPUs (AMD EPYC, Intel Xeon).", "r²SCAN optical spectrum in VASP, 4 runs (100 atoms): 382 to 762 s each on 16 vCPUs (AMD EPYC)."]}